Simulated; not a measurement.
{"formula": "C14H10O4", "space_group": "P2/c", "property": "relaxed structure and formation energy", "method": {"name": "r²SCAN+rVV10", "program": "dft", "known_error": "On molecular and organic crystals with hydrogen in our tests, none with a Hubbard U, it put 14 formation energies 0.1 eV per atom below their measured enthalpies, and made volumes 5% too small, on average. Its competing phases and elements may have used any of our builds. Put on one zero, their energies agreed within 0.13 meV per atom in nine of ten, but about one magnetic run in fifty ended in another state."}, "notes": ["The hull is built from a list of measured and predicted phases of these elements, in the same method. Most of those were relaxed by a learned potential and then loosely by DFT, which in a few left the potential's cell as it was.", "The formation energy leaves out zero-point energy, which matters with so much hydrogen.", "The cohesive energy is relative to free atoms, and not to free molecules.", "An organic compound can lie far above the hull and still keep, since its bonds change only over high barriers.", "The groups are judged by their atoms' distances, and leave out bonds to metals.", "A label such as C1 counts that element's sites, in the structure's order.", "The formation energy is relative to graphite, H₂ molecules and O₂ molecules.", "Our list of phases has no other structure of this formula, so none was compared.", "In a crystal of molecules, the gap in r²SCAN+rVV10 was typically 35 to 45% narrower than by G₀W₀ in our tests."], "values": {"formation_energy_eV_per_atom": -0.311, "energy_above_hull_meV_per_atom": 169, "cohesive_energy_eV_per_atom": 5.41, "band_gap_eV": 2.57, "gap_is_direct": false, "least_direct_gap_eV": 3.01, "density_g_per_cm3": 1.55, "volume_Å3_per_atom": 9.26, "magnetic_order": "none", "covalent_groups_of_non_metals_per_formula_unit": {"C14H10O4": 1}, "dimensions_of_bonding": 0, "is_polar": false, "nearest_neighbours_Å": {"H–O": 1.02, "C–H": 1.08, "C–O": 1.24, "C–C": 1.39}, "neighbours": {"C1 and C3": "3 C at 1.39 to 1.47 Å", "C2, C4, C5 and C6": "1 H at 1.08 Å and 2 C at 1.39 to 1.40 Å (C–C–C 119 to 121°)", "C7": "2 O at 1.24 and 1.31 Å (123° apart) and 1 C at 1.47 Å", "H1, H2, H3 and H5": "1 C at 1.08 Å", "H4": "1 O at 1.02 Å, facing 1 O at 1.56 Å (O–H···O 175°)", "O1": "1 H at 1.02 Å and 1 C at 1.31 Å", "O2": "1 C at 1.24 Å"}, "lowest_mixture_of_other_formulas": [{"formula": "C", "share_of_atoms": 0.482}, {"formula": "H2O", "space_group": "R-3", "share_of_atoms": 0.429, "formation_energy_eV_per_atom": -1.067, "structure_is_from": "the Materials Project"}, {"formula": "CH4", "space_group": "I-43m", "share_of_atoms": 0.089, "formation_energy_eV_per_atom": -0.258, "structure_is_from": "the Materials Project"}], "energy_above_that_mixture_meV_per_atom": 169}, "structure": {"cell": {"a": 6.433, "b": 3.587, "c": 23.048, "beta": 102.82}, "sites": [["C", "4g", 0.0175, 0.1161, 0.2195], ["C", "4g", 0.0862, 0.0978, 0.1035], ["C", "4g", 0.108, 0.221, 0.3861], ["C", "4g", 0.1419, 0.2305, 0.3284], ["C", "4g", 0.2116, 0.0061, 0.7084], ["C", "4g", 0.2462, 0.0152, 0.6511], ["C", "4g", 0.2811, 0.6555, 0.9356], ["H", "4g", 0.1105, 0.0912, 0.0585], ["H", "4g", 0.2934, 0.3318, 0.3216], ["H", "4g", 0.3335, 0.1049, 0.7456], ["H", "4g", 0.3722, 0.3761, 0.5207], ["H", "4g", 0.3958, 0.1172, 0.6429], ["O", "4g", 0.2481, 0.2799, 0.4889], ["O", "4g", 0.4443, 0.496, 0.427]], "relaxed_in": "r²SCAN+rVV10", "before_relaxation": {"source": "a measured one from the Crystallography Open Database", "space_group": "P2/c", "cell": {"a": 6.612, "b": 3.765, "c": 23.153, "beta": 103.43}, "sites": [["C", "4g", 0.0156, 0.0906, 0.2191], ["C", "4g", 0.0748, 0.0838, 0.1026], ["C", "4g", 0.1122, 0.2032, 0.3863], ["C", "4g", 0.1419, 0.2063, 0.3285], ["C", "4g", 0.2025, 0.0282, 0.7073], ["C", "4g", 0.2325, 0.0316, 0.65], ["C", "4g", 0.2827, 0.6682, 0.9358], ["H", "4g", 0.0942, 0.0811, 0.0641], ["H", "4g", 0.2674, 0.286, 0.3216], ["H", "4g", 0.3086, 0.1063, 0.7385], ["H", "4g", 0.3523, 0.3923, 0.5124], ["H", "4g", 0.3579, 0.111, 0.643], ["O", "4g", 0.2554, 0.2984, 0.4887], ["O", "4g", 0.4435, 0.4652, 0.425]]}}, "measured": ["Measured at an unlisted temperature: a = 6.612 Å, b = 3.765 Å, c = 23.153 Å and β = 103.43° (Deng et al., Acta Crystallographica E, 2011; COD 2230207). The relaxed volume is 7.5% smaller. In the measured cell, the relaxed fractional coordinates put every atom but H within 0.13 Å of its measured place, and every H within 0.26 Å. A measured place of H is often rough, above all where it was found with X-rays, which hardly see H and put it too near the atom that it is bonded to."], "notes_on_the_results": {"notes": ["DFT reaches this structure both by itself and after a learned potential has taken the relaxation's first steps. No distortion of lower symmetry was looked for, except any that an order of spins or orbitals brings, so the crystal may be unstable against one.", "Its volume ends 8% smaller than in the measured structure from which it began. The calculation leaves out thermal and zero-point expansion.", "The strongest bonds, judged by their lengths, form separate C₁₄H₁₀O₄ groups, and the shortest contact between those is H–O at 1.56 Å. Between atoms other than H it is O–O at 2.57 Å.", "No moments survive from a start with parallel spins.", "The band gap is indirect, from the zone-boundary point k = (0.5, 0, 0) to the zone-boundary point k = (0.5, 0.5, 0). The least direct gap lies at the zone-boundary point k = (0.5, 0, 0). Here k is in the reciprocal axes of the conventional cell."]}, "run_times": {"relaxation_and_ground_state": ["The learned potential PET-MAD, first guess at the structure, which DFT may not use (56 atoms): 45 s on 4 vCPUs (AMD EPYC).", "r²SCAN+rVV10 single point, 2 runs (56 atoms, 18 k-points, spin-polarised): 10 s each on 16 vCPUs (AMD EPYC).", "r²SCAN+rVV10 relaxation, 4 runs (56 atoms): from 8 s (20 k-points, 2 steps) to 19 s (18 k-points, 11 steps) on 16 vCPUs (AMD EPYC), summing to 61 s.", "r²SCAN+rVV10 single point with band energies, 2 runs (56 atoms, 20 k-points): 13 s (bands at 50 k-points) and 17 s (bands at 61 k-points) on 16 vCPUs (AMD EPYC).", "Together these used 33 vCPU-minutes."]}}